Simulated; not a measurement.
{"formula": "WCrCo2", "space_group": "P4/mmm", "property": "magnetic ground state among collinear orders", "method": {"name": "r²SCAN", "program": "dft", "known_error": "On metals of V to Ni other than oxides and halides in our tests, it told rightly whether a magnet has a net moment or is an antiferromagnet in 82 of 96, made strong magnets' net moments 14% too large on average, and gave moments to 13 of 22 that have no magnetic order. Its competing phases and elements may have used any of our builds. Put on one zero, their energies agreed within 0.13 meV per atom in nine of ten, but about one magnetic run in fifty ended in another state."}, "notes": ["The moments are spins alone, and a site's is that within a sphere whose radius is about 0.4 of its atom's shortest bond.", "The values with spin–orbit coupling rest on a further run, with no atom moved and the spins started along c. All the others leave it out.", "r²SCAN puts the magnetic metals Cr, Fe and Co too low in energy beside many of their compounds, so one that has been made can seem unstable, most of all where that element is among its competing phases.", "Plain r²SCAN's moments in the antiferromagnetic metals that we tested were about right where the measured ones are large, but 1 to 2 μB too high where those are about 2 μB or less. Plain r²SCAN also gives moments, small or large, to many metals that have no magnetic order."], "caution": "Some of these results are doubtful; see the notes after them.", "values": {"magnetic_order": "antiferromagnetic", "kind_of_order_is_decided_in_this_method": true, "net_moment_μB_per_formula_unit": 0.0, "site_moments_μB": {"Cr": [1.46, -1.46]}, "with_spin_orbit": {"sizes_of_spin_moments_μB": {"Cr": 1.48}}, "without_it_on_the_same_k_points": {"sizes_of_spin_moments_μB": {"Cr": 1.48}}, "list_of_orders": [{"order": "the ground state's order (spins opposed in all of the Cr–Cr pairs at 3.62 Å)", "energy_meV_per_magnetic_atom": -47}, {"order": "spins opposed in all of the Co–Co pairs at 2.56 Å (no moment on Cr and 1.2 μB on Co)", "energy_meV_per_magnetic_atom": -43}, {"order": "spins opposed in 2/3 of the Cr–Cr pairs at 3.62 Å (1.1 μB on Cr)", "energy_meV_per_magnetic_atom": -12.9}, {"order": "parallel spins (0.1 μB on Co)", "energy_meV_per_magnetic_atom": 0}]}, "structure": {"cell": {"a": 3.625, "c": 3.602}, "sites": [["W", "1a", 0, 0, 0], ["Cr", "1c", 0.5, 0.5, 0], ["Co", "2e", 0, 0.5, 0.5]], "relaxed_in": "r²SCAN", "starting_structure": "a calculated one from the Alexandria database"}, "ground_state": {"method": "r²SCAN", "program": "dft", "energy_above_hull_meV_per_atom": 225}, "notes_on_the_results": {"notes": ["By their coarse meshes of k-points, the list's energies can be several meV off.", "Spins are opposed in all of the Cr–Cr pairs at 3.60 Å and in all at 3.63 Å. The spins form alternating (111) layers, 2.1 Å apart.", "This is the lowest state found from 11 collinear starts. The list's distances and energies, per Cr, are from rougher runs with fewer k-points, on the structure relaxed from parallel spins. With the two compared states relaxed and with the full k-points, this state lies 47 meV per Cr below parallel spins. The list leaves out further states, from +36 up."]}}